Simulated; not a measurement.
{"formula": "ScCu4ZnAl2", "space_group": "P4/mmm", "property": "relaxed structure and formation energy", "method": {"name": "r²SCAN", "program": "dft", "known_error": "On alloys and other crystals with few anions or none in our tests, it missed measured formation enthalpies by 0.05 eV per atom and volumes by 1.5% on average. Its competing phases and elements may have used any of our builds. Put on one zero, their energies agreed within 0.13 meV per atom in nine of ten, but about one magnetic run in fifty ended in another state."}, "notes": ["A learned potential took the relaxation's first steps, and DFT finished it. No distortion of lower symmetry was looked for, except any that an order of spins or orbitals brings, so the crystal may be unstable against one.", "The hull is built from a list of measured and predicted phases of these elements, in the same method. Most of those were relaxed by a learned potential and then loosely by DFT, which in a few left the potential's cell as it was.", "In our tests the cohesive energies of 22 transition metals missed by 0.4 eV per atom on average, and a compound carries its elements' errors in proportion.", "The states at the Fermi level are averaged over about 0.1 eV.", "A label such as Al1 counts that element's sites, in the structure's order.", "The formation energy is relative to hcp Sc (ferromagnetic in r²SCAN, unlike the real metal; the moments lower that metal by about 40 meV per Sc atom), fcc Cu, hcp Zn and fcc Al.", "Our list of phases has no other structure of this formula, so none was compared."], "structure": {"cell": {"a": 4.185, "c": 6.314}, "sites": [["Sc", "1a", 0, 0, 0], ["Cu", "4i", 0, 0.5, 0.2693], ["Zn", "1d", 0.5, 0.5, 0.5], ["Al", "1b", 0, 0, 0.5], ["Al", "1c", 0.5, 0.5, 0]], "relaxed_in": "r²SCAN", "before_relaxation": {"source": "a calculated one from the Open Quantum Materials Database", "space_group": "P4/mmm", "cell": {"a": 4.251, "c": 6.221}, "sites": [["Sc", "1a", 0, 0, 0], ["Cu", "4i", 0, 0.5, 0.2644], ["Zn", "1d", 0.5, 0.5, 0.5], ["Al", "1b", 0, 0, 0.5], ["Al", "1c", 0.5, 0.5, 0]]}}, "values": {"formation_energy_eV_per_atom": -0.246, "energy_above_hull_meV_per_atom": 88, "cohesive_energy_eV_per_atom": 3.78, "band_gap_eV": 0.0, "states_at_fermi_level_per_eV_per_atom": 0.36, "unenhanced_sommerfeld_coefficient_mJ_per_K2_per_mol_of_atoms": 0.84, "density_g_per_cm3": 6.28, "volume_Å3_per_atom": 13.83, "magnetic_order": "none", "dimensions_of_bonding": 3, "is_polar": false, "nearest_neighbours_Å": {"Cu–Al": 2.55, "Cu–Zn": 2.55, "Sc–Cu": 2.7}, "neighbours": {"Sc": "8 Cu at 2.70 Å and 6 Al (4 at 2.96 and 2 at 3.16 Å)", "Cu": "2 Zn at 2.55 Å, 4 Al (2 at 2.55 and 2 at 2.70 Å), 2 Sc at 2.70 Å and 5 Cu (1 at 2.91 and 4 at 2.96 Å)", "Zn": "8 Cu at 2.55 Å and 4 Al at 2.96 Å", "Al1": "8 Cu at 2.55 Å, 4 Zn at 2.96 Å and 2 Sc at 3.16 Å", "Al2": "8 Cu at 2.70 Å and 4 Sc at 2.96 Å"}, "lowest_mixture_of_other_formulas": [{"formula": "Sc6Cu16Al7", "space_group": "Fm-3m", "share_of_atoms": 0.468, "formation_energy_eV_per_atom": -0.403, "structure_is_by_analogy": true}, {"formula": "ScCu6Al5", "space_group": "Fddd", "share_of_atoms": 0.329, "formation_energy_eV_per_atom": -0.361, "structure_is_by_analogy": true}, {"formula": "Cu5Zn8", "space_group": "I-43m", "share_of_atoms": 0.193, "formation_energy_eV_per_atom": -0.126, "structure_is_from": "the Materials Project"}, {"formula": "ScCu4Zn8", "space_group": "I4/mmm", "share_of_atoms": 0.01, "formation_energy_eV_per_atom": -0.201, "structure_is_from": "Alexandria"}], "energy_above_that_mixture_meV_per_atom": 88}, "notes_on_the_results": {"notes": ["No lower state came from starting with parallel or opposed spins."]}, "run_times": {"relaxation_and_ground_state": ["The learned potential PET-MAD, first guess at the structure, which DFT may not use (8 atoms): 13 s on 4 vCPUs (AMD EPYC).", "r²SCAN single point, 10 runs: from 5 s (8 atoms, 294 k-points, light settings) to 25 s (16 atoms, 144 k-points, spin-polarised, light settings) on 4 vCPUs (Intel Xeon), summing to 2.3 min.", "r²SCAN single point (16 atoms, 144 k-points, spin-polarised, light settings): 7 s on 16 vCPUs (AMD EPYC).", "r²SCAN relaxation (8 atoms, 384 k-points, 7 steps): 20 s on 4 vCPUs (Intel Xeon).", "r²SCAN single point with band energies (8 atoms, 392 k-points, bands at 193 k-points): 15 s on 4 vCPUs (Intel Xeon).", "Together these used 14 vCPU-minutes."]}}